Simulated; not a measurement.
{"property": "core-level binding energies and their shifts (XPS)", "molecule": "Pd(hfac)2", "molecule_name": "bis(hexafluoroacetylacetonato)palladium", "structure_from": "One conformer of a single free molecule, which r²SCAN+rVV10 in our DFT code relaxed from the learned potential OrbMol's. Some such vapours are largely dimers, and some of these compounds may never have been made.", "series": ["Core levels of compounds of Pd, as free molecules, changing the ligands"], "definition": "A binding energy is the energy that takes one electron out of that atom's core shell, with the other electrons relaxed and the nuclei held, as in the main line of an X-ray photoelectron spectrum (XPS). It counts from the vacuum level. A shift is this line less the other, so that a positive one is a higher binding energy. Its initial-state part is the change in the depth of the shell's Kohn–Sham level without a hole, and its final-state part is the rest, which is negative where the hole is better screened. Satellites, multiplets and vibrations are left out.", "method": "Plane-wave PAW DFT in VASP 6.6.1, in r²SCAN, HSE06, RPBE and PBEsol, all on that one structure, with a cutoff of 450 eV, real-space projectors, Gaussian smearing of 0.05 eV and a cube 21 Å wide, with the Coulomb kernel cut off. The PAW files are Pd, F, C, O and H. Each energy is the difference of two self-consistent total energies, with and without the hole (ΔSCF). The hole is spherical and has no spin, and the rest of the core is frozen. The runs have no spin. The electron leaves the molecule. With a hole the bands' fillings are held, with few or no empty bands, so VASP's warnings of too few bands and of their order are expected. The energy is minimised until a step gains under 3 meV, or for at most 40 steps (twice, if those still gain over 30), in PBEsol from the ground state's orbitals, and then in each other functional from the last one's. That aims at the state which grows out of the ground state, though where the hole pulls an empty level down, electrons can drift into it. Charges are Bader's, from critic2, and count the hole's own. They're only a rough guide to a shift, since a hole makes its atom's basin swell, and the border between two atoms of one element moves easily.", "scale": "The calculation gives only differences, so each functional is made to match one measured line of each element, which no shift depends on: Pd 3d5/2 at 335.08 eV from the Fermi level in palladium (as given by NIST Technical Note 1289), with HSE06 made to match r²SCAN on PdCp(allyl) gas instead; F 1s at 694.31 eV in HF gas (as given by Beach, 1985); C 1s at 290.84 eV in CH4 gas (as given by Wang and Chong, 2025); O 1s at 539.9 eV in H2O gas (as given by Ozaki et al., 2016). ", "known_errors": "Our lab check was on free molecules. r²SCAN missed 90 measured shifts between two gases or two atoms of one by 0.14 eV on average, or 7% of their mean size (HSE06 by 0.16 eV, RPBE by 0.21 eV and PBEsol by 0.17 eV), and by 0.8 at most, and had the right sign in 86 of the 86 of 0.2 eV or more. That met our own marks. It didn't cover all of this molecule's elements. A transition metal's own line in a compound is less sure: r²SCAN missed 6 measured shifts of Ti, Cr, Fe and Co between gases by 0.45 eV on average, or 18% (HSE06 by 0.30 eV). The scale of Pd is set in a metallic crystal, and carries over to other materials less well. On such scales r²SCAN's binding energies of gases were off from measurements by -0.1 to +0.1 eV for Sn, -1.2 to -0.3 eV for Ti, -1.1 to -0.3 eV for Cr, +0.3 to +0.4 eV for Fe and +0.2 to +0.9 eV for Co (at most 0.3%), and no other element was tested. A distance between such a line and another element's has that error too, and shifts between like compounds should be surer. On the molecules by which we chose the PAW files, r²SCAN's shifts differed on average from those of all-electron PySCF, whose whole core relaxes, by 0.12 eV for Pd (in a shift of only 0.0; 2 molecules; 0.01 eV in the final-state part alone), 0.03 eV for F (3%; 8 molecules; 0.01 eV in the final-state part alone), 0.05 eV for C (1%; 10 molecules; 0.03 eV in the final-state part alone) and 0.03 eV for O (2%; 8 molecules; 0.05 eV in the final-state part alone). A line also depends on its structure: bonds 0.02 Å shorter moved one molecule's Hf 4f by 0.22 eV.", "lines": [{"line": "Pd 3d5/2", "atom": "Pd1", "which_is": "Pd bonded to 4 O", "atoms_like_it_with_itself": 1, "bond_lengths_ang": {"O": [1.98, 1.98, 1.98, 1.98]}, "doubt": "The functionals differ by over 1 eV, which is far more than usual.", "binding_energy_eV": {"r²SCAN": 345.05, "HSE06": 345.55, "RPBE": 344.52, "PBEsol": 344.57}, "shifts": [{"from": "free PdCp(allyl)'s Pd bonded to 8 C", "eV": {"r²SCAN": 1.79, "HSE06": 2.3, "RPBE": 1.51, "PBEsol": 1.54}, "initial-state_part_in_r²SCAN_eV": 1.98, "final-state_part_in_r²SCAN_eV": -0.19}], "in_r²SCAN": {"bader_charge_without_and_with_the_hole_e": [0.98, 1.12]}}, {"line": "F 1s", "atom": "F2", "which_is": "F bonded to C", "atoms_like_it_with_itself": 12, "bond_lengths_ang": {"C": [1.34]}, "binding_energy_eV": {"r²SCAN": 694.25, "HSE06": 694.32, "RPBE": 694.01, "PBEsol": 694.21}, "shifts": [{"from": "free HF's F bonded to H", "eV": {"r²SCAN": -0.06, "HSE06": 0.01, "RPBE": -0.3, "PBEsol": -0.1}, "initial-state_part_in_r²SCAN_eV": 1.71, "final-state_part_in_r²SCAN_eV": -1.77}], "in_r²SCAN": {"bader_charge_without_and_with_the_hole_e": [-0.65, 0.08], "range_of_the_like_atoms'_initial-state_shifts_from_this_one_eV": [0.0, 0.12]}}, {"line": "C 1s", "atom": "C3", "which_is": "C bonded to 3 F and C", "atoms_like_it_with_itself": 4, "bond_lengths_ang": {"F": [1.34, 1.34, 1.34], "C": [1.54]}, "binding_energy_eV": {"r²SCAN": 298.63, "HSE06": 298.94, "RPBE": 298.19, "PBEsol": 298.42}, "shifts": [{"from": "free CH4's C bonded to 4 H", "eV": {"r²SCAN": 7.79, "HSE06": 8.09, "RPBE": 7.35, "PBEsol": 7.58}, "initial-state_part_in_r²SCAN_eV": 8.37, "final-state_part_in_r²SCAN_eV": -0.58}], "in_r²SCAN": {"bader_charge_without_and_with_the_hole_e": [1.9, 0.9]}}, {"line": "C 1s", "atom": "C4", "which_is": "C bonded to O and 2 C", "atoms_like_it_with_itself": 4, "bond_lengths_ang": {"O": [1.26], "C": [1.39, 1.54]}, "binding_energy_eV": {"r²SCAN": 293.77, "HSE06": 294.1, "RPBE": 293.38, "PBEsol": 293.66}, "shifts": [{"from": "free CH4's C bonded to 4 H", "eV": {"r²SCAN": 2.93, "HSE06": 3.26, "RPBE": 2.54, "PBEsol": 2.82}, "initial-state_part_in_r²SCAN_eV": 4.65, "final-state_part_in_r²SCAN_eV": -1.72}], "in_r²SCAN": {"bader_charge_without_and_with_the_hole_e": [0.75, -0.29]}}, {"line": "O 1s", "atom": "O5", "which_is": "O bonded to C and Pd", "atoms_like_it_with_itself": 4, "bond_lengths_ang": {"C": [1.26], "Pd": [1.98]}, "binding_energy_eV": {"r²SCAN": 538.97, "HSE06": 538.97, "RPBE": 538.73, "PBEsol": 539.04}, "shifts": [{"from": "free H2O's O bonded to 2 H", "eV": {"r²SCAN": -0.93, "HSE06": -0.93, "RPBE": -1.17, "PBEsol": -0.86}, "initial-state_part_in_r²SCAN_eV": 2.09, "final-state_part_in_r²SCAN_eV": -3.02}], "in_r²SCAN": {"bader_charge_without_and_with_the_hole_e": [-1.06, -0.67]}}, {"line": "C 1s", "atom": "C6", "which_is": "C bonded to H and 2 C", "atoms_like_it_with_itself": 2, "bond_lengths_ang": {"H": [1.08], "C": [1.39, 1.39]}, "binding_energy_eV": {"r²SCAN": 291.29, "HSE06": 291.36, "RPBE": 291.04, "PBEsol": 291.29}, "shifts": [{"from": "free CH4's C bonded to 4 H", "eV": {"r²SCAN": 0.45, "HSE06": 0.52, "RPBE": 0.2, "PBEsol": 0.45}, "initial-state_part_in_r²SCAN_eV": 2.05, "final-state_part_in_r²SCAN_eV": -1.6}], "in_r²SCAN": {"bader_charge_without_and_with_the_hole_e": [0.23, -1.24]}}], "agreement_of_the_functionals": {"shifts_whose_sign_they_agree_on": 5, "shifts_whose_sign_they_disagree_on": 0, "other_shifts_within_0.1_eV_of_zero_in_one_or_more": 1, "their_mean_span": "0.53 eV, or 23% of the shifts' mean size"}, "structure": {"about": "In Å. The atoms with lines are numbered.", "atoms": ["Pd1 0.00 0.00 0.00", "F2 -0.51 3.55 -2.92", "C3 3.91 -1.10 -1.20", "C4 2.64 -1.04 -0.35", "O5 1.76 -0.29 -0.86", "C6 2.58 -1.78 0.83", "F -3.62 1.55 2.43", "C -3.91 1.10 1.20", "F -4.84 1.91 0.68", "F -4.44 -0.12 1.31", "C -2.63 1.05 0.35", "O -1.76 0.29 0.86", "C -2.58 1.79 -0.83", "C -1.46 1.80 -1.66", "C -1.50 2.66 -2.94", "F -1.34 1.88 -4.02", "F -2.65 3.32 -3.07", "O -0.37 1.19 -1.54", "H -3.43 2.39 -1.10", "F 4.43 0.12 -1.34", "F 4.85 -1.89 -0.67", "F 3.62 -1.57 -2.42", "C 1.47 -1.79 1.67", "C 1.51 -2.64 2.95", "F 2.66 -3.30 3.09", "F 0.52 -3.54 2.93", "F 1.34 -1.86 4.02", "O 0.37 -1.19 1.54", "H 3.44 -2.38 1.11"]}, "run_times": ["the ground state of a molecule in VASP, in PBEsol and then RPBE and then r²SCAN and then HSE06 (29 atoms): 952 s on 16 vCPUs (AMD EPYC).", "a core hole of a molecule in VASP, in PBEsol and then RPBE and then r²SCAN and then HSE06, 6 runs (29 atoms): 538 to 1,065 s each on 16 vCPUs (AMD EPYC, Intel Xeon)."]}